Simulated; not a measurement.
{"formula": "Cs2SnI6", "space_group": "Fm-3m", "property": "the gap, split-off energies, and Rashba and valley splittings of an insulator", "method": {"name": "a study of the band edges with spin–orbit coupling, starting from the crystal as relaxed in r²SCAN+rVV10", "program": "dft", "settings": {"functional": "r2SCAN"}, "run_in": "r²SCAN with spin–orbit coupling", "as_run": ["The DFT code calculated the crystal again in r²SCAN with spin–orbit coupling, self-consistently and with no atom moved."], "in_general": "The DFT code finds the band edges self-consistently with spin–orbit coupling, on the ground state's structure. A Rashba or other linear coefficient is half the slope at which the spins' branches part, from where time reversal joins them. In r²SCAN, split-off energies lie typically 5% under the measurements in Carrier and Wei (arXiv:cond-mat/0403409). One giant Rashba splitting matches Sakano's photoemission (arXiv:1205.3005). The gaps are too narrow. The DFT code gives the levels and spins. Our own scripts take their differences and slopes, and take the crystal field out of a split-off energy by Hopfield's model."}, "notes": ["The DFT code calculated the crystal again in r²SCAN with spin–orbit coupling, self-consistently and with no atom moved.", "The crystal has an inversion, which with time reversal keeps every level twofold, so no band's spins are split."], "caution": "Some of these results are doubtful; see the notes after them.", "values": {"band_gap_with_spin–orbit_coupling_in_r²SCAN_in_eV": 0.21, "split-off_energy_of_the_valence_edge_in_r²SCAN_in_eV": null, "spin_splitting_at_the_valence_edge_in_r²SCAN_in_meV": 0, "linear_coefficient_of_the_valence_edge's_spin_splitting_in_r²SCAN_in_eV_Å": 0, "share_of_Rashba's_pattern_in_the_valence_edge's_spins_in_r²SCAN_in_%": 0, "share_of_the_valence_edge's_spins_on_one_axis_in_r²SCAN_in_%": null, "overall_share_of_the_valence_edge's_spins_on_one_axis_in_r²SCAN_in_%": null, "split-off_energy_of_the_conduction_edge_in_r²SCAN_in_eV": null, "spin_splitting_at_the_conduction_edge_in_r²SCAN_in_meV": 0, "linear_coefficient_of_the_conduction_edge's_spin_splitting_in_r²SCAN_in_eV_Å": 0, "share_of_Rashba's_pattern_in_the_conduction_edge's_spins_in_r²SCAN_in_%": 0, "share_of_the_conduction_edge's_spins_on_one_axis_in_r²SCAN_in_%": null, "overall_share_of_the_conduction_edge's_spins_on_one_axis_in_r²SCAN_in_%": null, "valley_splitting_of_the_valence_edge_in_r²SCAN_in_meV": 0}, "structure": {"cell": {"a": 11.613}, "sites": [["Cs", "8c", 0.25, 0.25, 0.25], ["Sn", "4a", 0, 0, 0], ["I", "24e", 0.2474, 0, 0]], "relaxed_in": "r²SCAN+rVV10", "starting_structure": "a measured one from the Crystallography Open Database"}, "notes_on_the_results": {"notes": ["Band gap with the coupling: 0.21 eV, direct, at Γ, against 0.29 eV without it.", "Without the coupling, the valence edge at Γ is a threefold level. With it, the second pair of levels there lies under 1 meV lower than the first, and the third 382 meV lower. The closest fit to one threefold level has a split-off energy of 382 meV. That doesn't count as a value, since without the coupling another level lies 476 meV lower, and the coupling here may be strong enough to mingle the two.", "Without the coupling, the conduction edge isn't a threefold level that lies clear of the other bands, so it gets no split-off energy."]}, "run_times": {"this_calculation": ["r²SCAN single point, 2 runs (9 atoms): 6 s (3×3×3 k-mesh) and 17 s (5×5×5 k-mesh) on 4 vCPUs (Intel Xeon).", "r²SCAN single point with band energies, 2 runs (9 atoms, 4×4×4 k-mesh): 7 s (bands at 2 k-points) and 14 s (bands at 32 k-points) on 4 vCPUs (Intel Xeon).", "r²SCAN+SOC single point with band energies (9 atoms, 4×4×4 k-mesh, with a search for the band edges over many further k-points): 11 s on 16 vCPUs (Intel Xeon).", "Together these used 5.9 vCPU-minutes."]}}